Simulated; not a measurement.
{"formula": "MgTiRhAl", "space_group": "F-43m", "property": "Seebeck coefficient against doping and temperature", "of": {"carriers": "holes"}, "method": {"name": "Boltzmann equation at a constant relaxation time, on HSE06's bands with spin–orbit coupling, as our own script fitted them to its levels and r²SCAN's", "program": "The DFT code and BoltzTraP2 26.3.1", "known_error": "In our tests on 16 doped crystals with gaps under 1 eV in r²SCAN, it missed 66 measured coefficients by 20 μV/K in the median, and nine in ten by under 70."}, "notes": ["BoltzTraP2 interpolated the bands from 188 k-points that symmetry leaves distinct, and misses further points near the edges by about 1 meV.", "In an intermetallic compound of a transition metal, HSE06 can make the gap far too wide.", "Each mass is that of one parabolic band with as many holes and the same conductivity or Seebeck coefficient. Those are of the holes alone, and count the undoped crystal's own among them.", "While one sign of carrier conducts, the coefficient depends on how the relaxation time changes with energy, and not on its length. The second set of values has scattering in proportion to the density of states, which in doped crystals missed measurements by more, nearly always falling short, and sometimes had the wrong sign.", "Doping only moves the Fermi level in the static crystal's bands, which is crude at 10²¹ per cm³. Phonon drag and polarons are left out, and whether the crystal can be so doped or so heated isn't calculated.", "The remaining notes are on the crystal's structure and ground state.", "In an intermetallic compound, boride, carbide or silicide of a transition metal, the gap in r²SCAN can be too wide as well as too narrow."], "caution": "Some of these results are doubtful; see the notes after them.", "values": {"net_doping_per_cm3": [1e+18, 1e+19, 1e+20, 1e+21], "seebeck_coefficient_microvolt_per_K": {"300 K": [742, 544, 348, 169], "600 K": [832, 635, 437, 243], "900 K": [396, 660, 477, 280]}, "seebeck_coefficient_with_scattering_by_density_of_states_microvolt_per_K": {"300 K": [669, 471, 277, 111], "600 K": [780, 583, 387, 202], "900 K": [-114, 589, 445, 254]}, "conductivity_over_relaxation_time_1e18_per_ohm_m_s": {"300 K": [0.023, 0.23, 2.3, 23], "600 K": [0.022, 0.22, 2.2, 21], "900 K": [0.044, 0.21, 2.0, 20]}, "undoped_seebeck_coefficient_microvolt_per_K": {"600 K": 66, "900 K": 61}, "undoped_seebeck_coefficient_with_scattering_by_density_of_states_microvolt_per_K": {"600 K": -603, "900 K": -391}, "undoped_conductivity_over_relaxation_time_1e18_per_ohm_m_s": {"600 K": 0.0006, "900 K": 0.039}, "undoped_carriers_of_each_sign_per_cm3": {"600 K": 1.4e+16, "900 K": 9.6e+17}, "fermi_level_below_the_valence_band_top_eV": {"300 K": [-0.15, -0.09, -0.03, 0.05], "600 K": [-0.37, -0.25, -0.13, 0.0], "900 K": [-0.57, -0.42, -0.24, -0.06]}, "conductivity_mass_in_electron_masses": {"300 K": [1.2, 1.2, 1.2, 1.2], "600 K": [1.3, 1.3, 1.3, 1.3], "900 K": [1.4, 1.4, 1.4, 1.4]}, "seebeck_mass_in_electron_masses": {"300 K": [6.8, 6.9, 6.9, 7.3], "600 K": [6.9, 6.9, 6.9, 6.9], "900 K": [6.3, 6.3, 6.3, 6.2]}, "highest_power_factor_over_relaxation_time_1e10_W_per_m_K2_s": {"300 K": 66, "600 K": 130, "900 K": 160}, "doping_at_that_power_factor_per_cm3": {"300 K": 1e+21, "600 K": 1e+21, "900 K": 1e+21}, "seebeck_coefficient_at_that_power_factor_microvolt_per_K": {"300 K": 169, "600 K": 243, "900 K": 280}, "gap_of_these_bands_eV": 1.11}, "structure": {"cell": {"a": 6.227}, "sites": [["Mg", "4a", 0, 0, 0], ["Ti", "4c", 0.25, 0.25, 0.25], ["Rh", "4b", 0.5, 0.5, 0.5], ["Al", "4d", 0.75, 0.75, 0.75]], "relaxed_in": "r²SCAN", "starting_structure": "a calculated one from the Open Quantum Materials Database"}, "ground_state": {"method": "r²SCAN", "program": "dft", "energy_above_hull_meV_per_atom": 66, "magnetic_order": "none"}, "notes_on_the_results": {"notes": ["The bands are r²SCAN's, corrected by a fit to HSE06's own levels at 58 k-points. Near the edges the fit misses a point that is left out of it by about 5 meV, on average.", "The bands have a gap of 1.11 eV, against a gap of 0.86 eV in r²SCAN with spin–orbit coupling.", "Within 0.3 eV of their top, the valence bands have maxima at L (4 valleys, shared by 2 bands). Valleys with a barrier of under 15 meV between them count as one.", "The undoped crystal's own electrons and holes change the coefficient by 10 μV/K or more up to 10¹⁹ per cm³ at 900 K, and the second set's often at heavier doping and lower temperature too. Those values hang on the gap, and on giving electrons and holes the same relaxation time.", "The undoped values hang on the gap, and the coefficient above all on the assumption that electrons and holes have the same relaxation time. At 600 and 900 K the two sets disagree even in its sign, so the bands alone don't settle it. At 600 K they hold only for a perfect crystal, since a real one's defects can outnumber so few carriers. At 600 K the coefficient can be tens of μV/K off, since the sums count no state over 18 kT from the Fermi level. At 300 K the gap is too wide for the sums to give them.", "The highest power factor is sought among the dopings of 10¹⁷ to 10²¹ per cm³ that give the coefficient the carriers' own sign, and leave the Fermi level within 0.5 eV of the gap. At 300, 600 and 900 K it is still rising at one of those limits."]}, "run_times": {"this_property": ["r²SCAN+SOC single point with band energies, 5 runs (4 atoms, 7×7×7 k-mesh): from 5 s (bands at 5 k-points) to 9 s (bands at 48 k-points) on 4 vCPUs (AMD EPYC), summing to 34 s.", "r²SCAN+SOC single point with band energies (4 atoms, 7×7×7 k-mesh, bands at 150 k-points): 15 s on 16 vCPUs (Intel Xeon).", "Gaussian-process model of a hybrid's correction to the bands, 3 runs: 2 s each on 4 vCPUs (AMD EPYC), summing to 6 s.", "HSE06+SOC single point with band energies, 2 runs (4 atoms, 5×5×5 k-mesh, light settings): 53 s (bands at 20 k-points) and 61 s (bands at 28 k-points) on 16 vCPUs (Intel Xeon).", "BoltzTraP2, band interpolation and Boltzmann transport (4 atoms, 14 bands, 188 irreducible k-points): 12 s on 4 vCPUs (AMD EPYC).", "BoltzTraP2, band interpolation and search for valleys (4 atoms, 14 bands, 188 irreducible k-points): 6 s on 4 vCPUs (AMD EPYC).", "Together these used 38 vCPU-minutes."]}}